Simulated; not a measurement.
{"formula": "NaBiZnCl6", "space_group": "P-31c", "property": "Bader charges", "method": {"name": "r²SCAN+rVV10, with Bader's analysis of the density", "program": "our DFT code", "known_error": "In our tests on over 100 crystals, our DFT code's and VASP's mean charges of an element differed by 0.01 e in the median, and by about 0.3 e at most, in perchlorates, where our DFT code's match a calculation with all the electrons."}, "notes": ["A Bader charge is not an oxidation state: in a salt it's usually smaller, and in an alloy it also counts how the atoms share the space.", "Our own script averages the atoms' charges, and gives any maximum of the density on a bond between two like atoms of a non-metal or metalloid to those atoms.", "The values leave out spin–orbit coupling.", "The remaining notes are on the crystal's structure and ground state.", "Without spin–orbit coupling, the gap in r²SCAN+rVV10 of a compound of Pb, Bi or Po can be far wider than the real one, as it is in PbTe and Bi₂Te₃.", "With spin–orbit coupling a gap in r²SCAN+rVV10 is usually too narrow, so it needn't be nearer the real one than the gap without."], "structure": {"cell": {"a": 6.62, "c": 11.958}, "sites": [["Na", "2b", 0, 0, 0], ["Bi", "2c", "1/3", "2/3", 0.25], ["Zn", "2d", "2/3", "1/3", 0.25], ["Cl", "12i", 0.0296, 0.3665, 0.6293]], "relaxed_in": "r²SCAN+rVV10", "starting_structure": "a calculated one from the Alexandria database"}, "values": {"mean_charges_e": {"Na": 0.89, "Bi": 1.77, "Zn": 1.24, "Cl": -0.65}, "mean_basin_volumes_Å3": {"Na": 9.4, "Bi": 20.3, "Zn": 10.3, "Cl": 31.0}}, "ground_state": {"method": "r²SCAN+rVV10", "program": "our DFT code", "energy_above_hull_meV_per_atom": 18, "magnetic_order": "none"}, "run_times": {"this_property": ["Our DFT code, r²SCAN+rVV10 single point with Bader charges (18 atoms, 144 k-points): 7 s on 16 vCPUs (AMD EPYC)."]}}